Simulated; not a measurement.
{"formula": "TiSe5", "space_group": "Cmcm", "property": "a calculation that gave no result", "of": {"calculation": "the study of a defect", "settings": {"put": "vacancy", "on": "Ti", "light": true}}, "method": {"name": "the study of a defect, for the crystal as relaxed in r²SCAN+rVV10", "program": "dft"}, "caution": "The crystal's structure or ground state is in some doubt; see the notes after the results.", "structure": {"cell": {"a": 3.565, "b": 13.451, "c": 12.183}, "sites": [["Ti", "4c", 0, 0.1819, 0.25], ["Se", "4c", 0, 0.8249, 0.25], ["Se", "8f", 0, 0.284, 0.0634], ["Se", "8f", 0, 0.4314, 0.6543]], "relaxed_in": "r²SCAN+rVV10", "starting_structure": "a calculated one, made by putting other elements into a structure from the Materials Project or the Crystallography Open Database and relaxing it with the learned potential PET-OMat"}, "ground_state": {"method": "r²SCAN+rVV10", "program": "dft", "energy_above_hull_meV_per_atom": 4, "magnetic_order": "none"}, "notes_on_the_results": {"notes": ["The crystal has no gap in HSE06, so its defects have no levels.", "The remaining notes are on the crystal's structure and ground state.", "The ground state's bands, in r²SCAN+rVV10, touch or overlap only slightly, and that functional can close a real gap."]}, "run_times": {"this_calculation": ["r²SCAN single point, 2 runs (12 atoms): 11 s (40 k-points) and 23 s (225 k-points) on 4 vCPUs (AMD EPYC).", "r²SCAN single point with band energies, 3 runs (12 atoms, 80 k-points): from 13 s (bands at 74 k-points) to 33 s (bands at 501 k-points) on 16 vCPUs (AMD EPYC), summing to 64 s.", "r²SCAN single point with band energies, 2 runs (12 atoms, 80 k-points): 19 s (bands at 36 k-points) and 24 s (bands at 44 k-points) on 4 vCPUs (AMD EPYC).", "HSE06 single point with band energies (12 atoms, 80 k-points, bands at 5 k-points): 5.4 min on 16 vCPUs (AMD EPYC).", "HSE06 single point (12 atoms, 80 k-points): 2.0 min on 16 vCPUs (AMD EPYC).", "Together these used 2.3 vCPU-hours."]}}